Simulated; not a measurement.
{"formula": "Cu2AuGeSe4", "space_group": "I-42m", "property": "optical response and colour of a metal", "method": {"name": "r²SCAN", "program": "dft", "known_error": "In our tests on 21 metals, its reflectance near 633 nm missed the measured one by 4 percentage points in the median, but by 19 to 28 in copper, TiN and AuAl₂, and in an earlier test by 38 in VN."}, "notes": ["The spectrum is that of independent particles, without local fields or spin–orbit coupling. The free electrons' damping isn't calculated, but taken as 0.1 eV. The transitions between bands are smeared by 0.1 eV, and their lifetimes, which would smooth peaks and dips, are left out.", "A reflectance is a flat surface's at normal incidence, and the colour is that of its mirror reflection in daylight. They and ε are means over polarisations. The film is free-standing and has that mean ε, and the sunlight is AM1.5G. The sphere is far smaller than the wavelength, and a value for a range is a mean over photon energy. The dip is the lowest clear local minimum from 390 to 750 nm, and its place is only rough.", "r²SCAN puts the filled d bands of Cu too high, so any transitions from them begin too low, in a true metal by some tenths of an eV.", "The lowest plasmon is taken as the first energy at which ε₁ rises through zero with an ε₂ under 2, or under 5 if that zero is sharp. The strongest peak of energy loss can lie far higher. Over 8 eV ε₁ often grazes zero, so the plasmon can be many eV wide, and another zero could have counted. Its energy hasn't been tested against measurement."], "values": {"unscreened_plasma_energy_of_free_electrons_eV": 2.71, "least_unscreened_plasma_energy_over_polarisations_eV": 2.62, "polarisation_of_plasmon_and_onset": "none, as they are those of the mean ε", "lowest_plasmon_eV": 16.25, "interband_onset_eV": null, "reflectance_percent": {"450 nm": 26, "550 nm": 23, "633 nm": 27, "650 nm": 28}, "permittivity_at_633_nm": {"ε1": 3.7, "ε2": 6.1}, "dip_in_reflectance": {"wavelength_nm": 570, "reflectance_percent": 22}, "interband_ε2": {"0.5 eV": 18, "0.75 eV": 11, "1 eV": 5.4, "1.25 eV": 3.4, "1.5 eV": 5.1, "2 eV": 5.6, "3 eV": 5.9, "5 eV": 6.9}, "colour_CIELAB": {"L*": 55, "a*": 5, "b*": -4, "C*": 6}, "sunlight_absorbed_by_an_opaque_piece_percent": 68, "daylight_through_a_10_nm_film_percent": 62, "width_of_hyperbolic_range_eV": 0.0, "absorption_of_a_small_sphere_in_water_um2_per_um3": {"400 to 700 nm": 12, "700 to 1350 nm": 11}, "mean_interband_ε2_from_800_to_2500_nm": 7.8}, "structure": {"cell": {"a": 5.716, "c": 10.932}, "sites": [["Cu", "4d", 0, 0.5, 0.25], ["Au", "2a", 0, 0, 0], ["Ge", "2b", 0, 0, 0.5], ["Se", "8i", 0.2375, 0.2375, 0.367]], "relaxed_in": "r²SCAN", "starting_structure": "a calculated one from the Alexandria database"}, "ground_state": {"method": "r²SCAN", "program": "dft", "energy_above_hull_meV_per_atom": 50, "magnetic_order": "none"}, "notes_on_the_results": {"notes": ["The free electrons' plasma energy is 2.71 eV (2.8 across c and 2.6 along c). The mean ε₁ first rises through zero at 1.15 eV, but with an ε₂ of 4.7 that is too damped to count as a plasmon. With such a loss a zero counts only if its width is under a fifth of its energy, and this one's width is 0.56 eV. The lowest zero that is sharp, or has little loss, is the plasmon at 16.25 eV.", "Up to 8 eV, the mean ε₂ of the transitions between bands has local peaks of 6.8 at 1.8 eV, 9.4 at 4.2 eV and 7.8 at 7.5 eV. It is already over 1 at 0.3 eV, the lowest energy that is looked at, so no onset is given. A clear window, in which it stays under 1 just above the plasmon, is looked for only where the plasmon lies under 5 eV.", "Between 0.5 and 5 eV, a small sphere of it in water absorbs with its most prominent peak at 1.06 eV, where its cross-section for each volume is 18 μm² per μm³ and ε is −1.5 + 5.2i. By 5 eV that cross-section has risen further, to 43. The sphere's plasmon needs ε₁ near −3.5 and a small ε₂.", "From 7.39 eV to 7.61 eV, ε₁ is negative for one polarisation and positive for another. But to count as hyperbolic it has to be larger in size than ε₂ in both, and no such range is 0.05 eV wide. Within that stretch it comes nearest at 7.48 eV, where ε is 0.91 + 7.3i across c and −1.1 + 8.8i along c."]}, "run_times": {"this_property": ["r²SCAN single point with independent-particle optics (8 atoms, 392 k-points, 196-point k-mesh for the optics, 119 bands, k·p interpolation between the k-points): 91 s on 4 vCPUs (AMD EPYC)."]}}